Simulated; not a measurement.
{"formula": "MgZn7O8", "space_group": "P3m1", "property": "point defect", "of": {"defect": "Cl on O's site", "site": ["O", "1b", "1/3", "2/3", 0.8799]}, "method": {"name": "HSE06 supercell at one k-point, with the atoms held where r²SCAN left them after a search in PBEsol, and corrected for its size", "program": "VASP 6.6.1, with our DFT code for the band gap and the permittivities, and pydefect 0.10.1 for the correction", "known_error": "Twenty donors' levels were 0.13 eV from measured ones on average, but the eight deeper than 0.1 eV were 0.3 off and the worst 1.2."}, "notes": ["Only the nearest neighbours are listed, so longer bonds may be left out.", "The remaining notes are on the crystal's structure and ground state.", "The gap of an oxide of Zn, Cd, In or tetravalent Sn in r²SCAN is often half the real one."], "caution": "Some of these results are doubtful; see the notes after them.", "values": {"host_band_gap_eV": 2.82, "stable_charges": [1, 0], "transition_levels": [{"charges": "+1/0", "above_valence_band_eV": 2.77, "below_conduction_band_eV": 0.04, "kind": "shallow donor"}]}, "structure": {"cell": {"a": 6.478, "c": 5.199}, "sites": [["Mg", "1a", 0, 0, 0], ["Zn", "1b", "1/3", "2/3", 0.4987], ["Zn", "3d", 0.5007, 0.4993, 0.998], ["Zn", "3d", 0.8332, 0.1668, 0.5005], ["O", "1a", 0, 0, 0.3792], ["O", "1b", "1/3", "2/3", 0.8799], ["O", "3d", 0.5001, 0.4999, 0.3796], ["O", "3d", 0.8342, 0.1658, 0.8809]], "relaxed_in": "r²SCAN", "starting_structure": "a calculated one from the Materials Project"}, "ground_state": {"method": "r²SCAN", "program": "our DFT code", "energy_above_hull_meV_per_atom": 12, "magnetic_order": "none"}, "notes_on_the_results": {"notes": ["Charges from +1 to −1 were calculated, in a supercell of 96 atoms whose images lie 10.4 Å apart. There, at one mean-value k-point, away from Γ, VASP relaxed nine defect structures with PBEsol, and then, with r²SCAN, the best at each charge that the defect held. A relaxation stops, often at its first step in the second functional, once it is predicted to gain under 4 meV more in the first or 8 meV in the second, and that gain is counted. One that runs out of steps may have up to 50 meV left. The size correction (after Kumagai and Oba) uses a static permittivity of 8.2 to 9.1 by axis. Of three sites it is on the one that is lowest at a charge of +1, by 0.18 and 0.35 eV in PBEsol. Its other charges were started only there, and on another site its levels may differ. Of the four sites that O has, only three were calculated.", "VASP then ran HSE06 on two of the defect's structures and on the perfect cell, with the atoms held. Those are the states that were stable in r²SCAN or might become so, and the hybrid hasn't tested any other charge. The valence-band top is the perfect cell's highest level, moved by r²SCAN's step from its k-point to the true top, and the gap of 2.8 eV is HSE06's by our DFT code.", "As the Fermi level rises through the gap, the defect's charge goes from +1 to 0. (+1/0) is shallow: no deeper state of its electron was found, and a hydrogen-like model with a calculated band mass of 0.23 free-electron masses binds it by roughly 0.044 eV. No negative state was found to be stable in the gap.", "Counting from the valence-band top, the study from r²SCAN's energies, in the same gap, has (+1/0) shallow, about 0.044 eV from the conduction-band bottom by a hydrogen-like model.", "At a charge of +1, it has 4 Zn at 2.38 to 2.41 Å, where O had 4 Zn at 1.98 Å.", "In HSE06 some of the charge is in a band at a charge of 0, so that state is left out.", "At a charge of −1 the extra electrons spread widely from each of the search's usual starting structures that settled in PBEsol, whose conduction band lies too low. So three distorted starting structures were relaxed again at a k-point where that band lies 1.13 eV higher. None gave a settled structure with those electrons localised in the gap. A DX centre isn't ruled out.", "These further numbers aren't settled. A state at a charge of 0 isn't counted, since some of the charge is in a band. If it is counted, then by HSE06's own states, at +1 and 0, (+1/0) lies 0.38 eV inside the conduction band. The energy of so spread an electron depends on the cell. At its one k-point, the perfect crystal's lowest empty level lies 0.69 eV above the conduction-band bottom, and the electron gains up to 0.12 eV by exchange with itself.", "A shallow level's depth isn't the hybrid's own, since the model takes its mass and permittivity from the study in r²SCAN. HSE06 often makes so wide a gap too narrow, by a few tenths of an eV or, in the widest, by over 2 eV, so levels may lie further from one edge or both than is given, and one just inside the true gap may be missed."]}, "run_times": {"this_property": ["Our DFT code, r²SCAN single point (16 atoms, 60 k-points): 10 s on 4 vCPUs (Intel Xeon 6975P-C).", "Our DFT code, HSE06 single point (16 atoms, 60 k-points): 25 s on 16 vCPUs (AMD EPYC).", "Our DFT code, r²SCAN single point with band energies (16 atoms, 150 k-points, bands at 4 k-points): 10 s on 4 vCPUs (AMD EPYC).", "Our DFT code, r²SCAN DFPT Γ-point phonons, permittivity and Born charges with their ground state (16 atoms, 150 k-points, further k-points of its own for the field's response): 1.8 min on 16 vCPUs (Intel Xeon).", "pydefect, finite-size charge corrections, 9 runs: 2 to 4 s each on 4 vCPUs, summing to 21 s.", "Its runs, timed or not, include those on the perfect crystal, and the semilocal search for the defect's structures."]}}